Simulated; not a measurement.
{"formula": "Cu(BF4)F", "space_group": "P4/n", "property": "magnetic ordering temperature, exchange couplings and magnons", "method": {"name": "r²SCAN+U (U = 3 eV on Cu) fit to collinear orders' energies, with a classical Monte Carlo", "program": "The DFT code and UppASD 6.0.2", "known_error": "Our tests had too few crystals with such spins to give its error."}, "notes": ["The couplings are from the energies of collinear orders, with the relaxed crystal held. 14 runs were made, in cells of up to 28 atoms. The k-meshes have 27 to 54 points.", "The Curie–Weiss temperature is much rougher than an ordering temperature, and can have the wrong sign where couplings compete.", "With the same couplings, quantum spins S would have mean-field and Curie–Weiss temperatures (S + 1)/S times as large as these classical ones.", "With a U the couplings and magnons may still be too strong. Classical spins order too low, which can hide that in the temperature.", "The remaining notes are on the crystal's structure and ground state.", "In our tests on five chlorides and bromides, the gap in r²SCAN with a U was up to 1.5 eV too narrow. We have tested no fluoride, whose gap may be several eV too narrow.", "r²SCAN+U can choose the wrong magnetic order, or give one to a crystal that really has none."], "caution": "Some of these results are doubtful; see the notes after them.", "structure": {"origin_choice": 2, "cell": {"a": 6.358, "c": 3.749}, "sites": [["Cu", "2c", 0.25, 0.25, 0.1995], ["B", "2a", 0.25, 0.75, 0], ["F", "2c", 0.25, 0.25, 0.6999], ["F", "8g", 0.0782, 0.69, 0.7889]], "relaxed_in": "r²SCAN+U (U = 3 eV on Cu)", "starting_structure": "a guess, made by putting other elements into another crystal's structure, and relaxing or resizing it with learned potentials"}, "values": {"neel_temperature_K": null}, "ground_state": {"method": "r²SCAN+U", "program": "dft", "energy_above_hull_meV_per_atom": 11, "magnetic_order": "antiferromagnetic"}, "notes_on_the_results": {"notes": ["Without a U, this fit gave KCuF₃ five times its measured temperature, so with spins on Cu none of the figures below is given as a value.", "They are fitted to E = −Σ J e·e over pairs of unit vectors, so a positive J favours parallel spins. There are 5 couplings, out to 7.4 Å, which take in those of longer bonds. Of the couplings, 2 are too small to tell from none, and taken as none. The fit has no separate term for one bond within that reach, at 6.91 Å, so its coupling is either missing or taken in by others. The fit misses the energies by 0.00 meV per spin, where those energies span 46 meV per spin. The spins are Cu 1.0 μB, by the orders' net moments.", "The chief couplings in meV, each with the first atom's number of such neighbours and how their spins lie: Cu–Cu −23.0 (2 at 3.75 Å, opposed), 0.00 (4 at 4.74 Å, half opposed), −0.02 (4 at 6.36 Å, opposed).", "All of one atom's couplings add up to: Cu +46.2 meV. In such a sum each counts as positive where it favours this order. In the model, parallel spins lie 46 meV per spin above this order, with the structure held.", "In the model this order is stable against every small turn, so no spiral, canting or other order lies lower.", "In a classical Monte Carlo (UppASD) it orders at 11 K, against 179 K in mean field. Its couplings of over a twentieth of the strongest join the spins only into chains. The Monte Carlo's figure then rests on what little holds the order together, and on the shape of the sample that was simulated, so it isn't given as a value. Whether and where the real crystal orders would also depend on quantum fluctuations and on the anisotropy, which is left out. The Curie–Weiss temperature is −179 K for these classical spins.", "Magnons, by UppASD's linear spin-wave theory without anisotropy: their band is 92 meV wide, and long waves travel at 52 km/s in the fastest direction and 2.4 in the slowest.", "The remaining notes are on the crystal's structure and ground state.", "The crystal lies 11 meV per atom above another structure of this formula, one from Alexandria in space group C2/c."]}, "run_times": {"this_property": ["r²SCAN+U single point, 9 runs (spin-polarised): from 11 s (14 atoms, 54 k-points) to 27 s (28 atoms, 3×3×3 k-mesh) on 4 vCPUs (AMD EPYC), summing to 2.9 min.", "r²SCAN+U single point, 5 runs (28 atoms, spin-polarised): from 10 s (32 k-points) to 11 s (30 k-points) on 16 vCPUs (AMD EPYC), summing to 54 s.", "UppASD, classical Heisenberg Monte Carlo temperature scan with the model's ground state and spin waves (4 spins and 20 couplings per cell, supercells of some thousands of spins): 22 s on 16 vCPUs (AMD EPYC).", "Together these used 32 vCPU-minutes."]}}